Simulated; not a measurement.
{"formula": "Ca2AuZn2", "space_group": "C2/m", "property": "optical response and colour of a metal", "method": {"name": "r²SCAN", "program": "dft", "known_error": "In our tests on 21 metals, its reflectance near 633 nm missed the measured one by 4 percentage points in the median, but by 19 to 28 in copper, TiN and AuAl₂, and in an earlier test by 38 in VN."}, "notes": ["The spectrum is that of independent particles, without local fields or spin–orbit coupling. The free electrons' damping isn't calculated, but taken as 0.1 eV. The transitions between bands are smeared by 0.1 eV, and their lifetimes, which would smooth peaks and dips, are left out.", "A reflectance is a flat surface's at normal incidence, and the colour is that of its mirror reflection in daylight. They and ε are means over polarisations. The film is free-standing and has that mean ε, and the sunlight is AM1.5G. The sphere is far smaller than the wavelength, and a value for a range is a mean over photon energy.", "r²SCAN puts the filled d bands of Au too high, so any transitions from them begin too low, in a true metal by some tenths of an eV.", "The lowest plasmon is taken as the first energy at which ε₁ rises through zero with an ε₂ under 2, or under 5 if that zero is sharp. The strongest peak of energy loss can lie far higher. Over 8 eV ε₁ often grazes zero, so the plasmon can be many eV wide, and another zero could have counted. Its energy hasn't been tested against measurement."], "values": {"unscreened_plasma_energy_of_free_electrons_eV": 3.81, "least_unscreened_plasma_energy_over_polarisations_eV": 2.76, "polarisation_of_plasmon_and_onset": "in the direction in which the crystal conducts best", "lowest_plasmon_eV": 11.13, "interband_onset_eV": null, "reflectance_percent": {"450 nm": 58, "550 nm": 64, "633 nm": 69, "650 nm": 69}, "permittivity_at_633_nm": {"ε1": -11, "ε2": 12}, "interband_ε2": {"0.5 eV": 106, "0.75 eV": 60, "1 eV": 33, "1.25 eV": 20, "1.5 eV": 16, "2 eV": 11, "3 eV": 5.5, "5 eV": 4.0}, "plasmonic_quality_−ε1/ε2_at_633_nm": 0.92, "colour_CIELAB": {"L*": 84, "a*": 3, "b*": 5, "C*": 6}, "sunlight_absorbed_by_an_opaque_piece_percent": 30, "daylight_through_a_10_nm_film_percent": 38, "width_of_hyperbolic_range_eV": 0.0, "absorption_of_a_small_sphere_in_water_um2_per_um3": {"400 to 700 nm": 29, "700 to 1350 nm": 4.7}, "mean_interband_ε2_from_800_to_2500_nm": 42}, "structure": {"cell": {"a": 10.693, "b": 4.402, "c": 10.983, "beta": 116.19}, "sites": [["Ca", "4i", 0.0141, 0, 0.3365], ["Ca", "4i", 0.1985, 0, 0.1173], ["Au", "4i", 0.2788, 0, 0.6611], ["Zn", "4i", 0.3586, 0, 0.4449], ["Zn", "4i", 0.4903, 0, 0.11]], "relaxed_in": "r²SCAN", "starting_structure": "a calculated one from the Alexandria database"}, "ground_state": {"method": "r²SCAN", "program": "dft", "energy_above_hull_meV_per_atom": 40, "magnetic_order": "none"}, "notes_on_the_results": {"notes": ["The free electrons' plasma energy is 3.81 eV (4.7 along b, 3.7 nearly perpendicular to the ab plane and 2.8 at 4° from a). The plasmon is given for light polarised in the direction in which the crystal conducts best. That polarisation's ε₁ first rises through zero at 4.21 eV, but with an ε₂ of 2.5 that is too damped to count as a plasmon. With such a loss a zero counts only if its width is under a fifth of its energy, and this one's width is 1.20 eV. The lowest zero that is sharp, or has little loss, is the plasmon at 11.13 eV.", "Up to 8 eV, the mean ε₂ of the transitions between bands has a local peak of 4.9 at 5.5 eV. For light polarised in the direction in which the crystal conducts best, the ε₂ of the transitions between bands is already over 1 at 0.3 eV, the lowest energy that is looked at, so no onset is given. A clear window, in which it stays under 1 just above the plasmon, is looked for only where the plasmon lies under 5 eV.", "At 633 nm, depending on the polarisation, the reflectance runs from 67 to 71%, a contrast of 4 points.", "Between 0.5 and 5 eV, a small sphere of it in water absorbs with its most prominent peak at 3.56 eV, where its cross-section for each volume is 122 μm² per μm³ and ε is −3.3 + 2.5i for the polarisation that absorbs most. The sphere's plasmon needs ε₁ near −3.5 and a small ε₂.", "From 4.21 eV to 4.70 eV, ε₁ is negative for one polarisation and positive for another, and that is the widest of several such stretches. But to count as hyperbolic it has to be larger in size than ε₂ in both, and no such range is 0.05 eV wide. Within that stretch it comes nearest at 4.43 eV, where ε is −0.74 + 2.7i nearly perpendicular to the bc plane and 0.86 + 3.1i along b."]}, "run_times": {"this_property": ["r²SCAN single point with independent-particle optics (10 atoms, 288 k-points, 144-point k-mesh for the optics, 151 bands, k·p interpolation between the k-points): 35 s on 16 vCPUs (AMD EPYC)."]}}